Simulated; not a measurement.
{"formula": "CaRh6Se8", "space_group": "R-3", "property": "band gap", "method": {"name": "HSE06, without phonons or spin–orbit coupling", "program": "dft", "known_error": "In our tests HSE06 closed several narrow gaps, of up to 0.3 eV, and an optical one of 0.75 eV. A zero can also be false where the real crystal has a lower symmetry."}, "notes": ["The calculation keeps the crystal's symmetry, so it could miss a gap that needs orbitals or charges to order, or atoms to pair."], "structure": {"cell": {"a": 9.427, "c": 11.563}, "sites": [["Ca", "3a", 0, 0, 0], ["Rh", "18f", 0.0211, 0.1996, 0.3871], ["Se", "6c", 0, 0, 0.2462], ["Se", "18f", 0.0059, 0.3885, 0.2477]], "relaxed_in": "r²SCAN", "starting_structure": "a calculated one from the Alexandria database"}, "values": {"band_gap_eV": 0.0}, "ground_state": {"method": "r²SCAN", "program": "dft", "energy_above_hull_meV_per_atom": 112, "band_gap_eV": 0.0, "magnetic_order": "none"}, "run_times": {"this_property": ["HSE06 single point with band energies (15 atoms, 54 k-points, bands at 8 k-points): 50 s on 16 vCPUs (Intel Xeon).", "HSE06 single point (15 atoms, 54 k-points): 40 s on 16 vCPUs (Intel Xeon).", "Together these used 24 vCPU-minutes."]}}